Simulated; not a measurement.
{"formula": "NpOS", "space_group": "P4/nmm", "property": "band gap", "method": {"name": "HSE06, without phonons or spin–orbit coupling", "program": "dft", "known_error": "We have no test on such magnets, and in our tests on four magnetic dioxides of actinides HSE06 missed the measured gap by 0.3 eV on average."}, "notes": ["HSE06 with spin–orbit coupling isn't set up here for magnets.", "Spin–orbit coupling, which is left out, splits a partly filled f shell, and may change this gap markedly.", "The remaining notes are on the crystal's structure and ground state.", "A partly filled 5f shell has several states in r²SCAN, and a calculation can end in one that is up to 0.1 eV per atom above the lowest, with another gap and another ranking of the magnetic orders.", "The ground state's moments on neptunium are the spins alone, without the orbital moments that spin–orbit coupling brings. The real moments on neptunium, and their order, may be quite different, or they may vanish.", "r²SCAN puts the filled 5f levels of neptunium too high and the empty ones too low, which can close a gap, and then makes its magnetic order unreliable.", "Without a U, r²SCAN can turn an insulating oxide or halide with moments into a metal.", "r²SCAN can give a metal moments that are too large, or that the real one lacks, and can choose the wrong order."], "caution": "The crystal's structure or ground state is in some doubt; see the notes after the results.", "values": {"band_gap_eV": 0.43, "gap_type": "direct", "valence_top_at": "Γ", "conduction_bottom_at": "Γ", "least_direct_gap_eV": 0.43, "band_gap_with_spin_orbit_eV": null}, "structure": {"origin_choice": 2, "cell": {"a": 3.821, "c": 6.723}, "sites": [["Np", "2c", 0.25, 0.25, 0.1966], ["O", "2a", 0.75, 0.25, 0], ["S", "2c", 0.25, 0.25, 0.6347]], "relaxed_in": "r²SCAN", "starting_structure": "a measured one from the Crystallography Open Database"}, "ground_state": {"method": "r²SCAN", "program": "dft", "energy_above_hull_meV_per_atom": 0, "band_gap_eV": 0.0, "band_gap_with_spin_orbit_eV": 0.0, "magnetic_order": "ferromagnetic"}, "notes_on_the_results": {"notes": ["Both edges belong to the majority spin.", "The valence bands are as high at Z, to within 0.01 eV.", "The remaining notes are on the crystal's structure and ground state.", "A distortion to a lower symmetry strains the crystal by up to 0.2% and shifts atoms by up to 0.02 Å, which is averaged out in the structure that is given."]}, "run_times": {"this_property": ["HSE06 single point with band energies, 3 runs (6 atoms, 144 k-points, spin-polarised): from 2.5 min to 4.8 min (both of those: bands at 6 k-points) on 16 vCPUs (AMD EPYC), summing to 10 min.", "PBEsol+U single point, 2 runs (6 atoms, 32 k-points, spin-polarised): 6 to 8 s each on 4 vCPUs (AMD EPYC).", "PBEsol+U search for the lowest filling of the orbitals (6 atoms, 32 k-points, spin-polarised, light settings): 17 s on 4 vCPUs (AMD EPYC).", "Together these used 2.8 vCPU-hours."]}}